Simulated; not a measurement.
{"formula": "Sc3Ru2Ir", "space_group": "P-3m1", "property": "relaxed structure and formation energy", "method": {"name": "r²SCAN", "program": "dft", "known_error": "On alloys and other crystals with few anions or none in our tests, it missed measured formation enthalpies by 0.05 eV per atom and volumes by 1.5% on average. Its competing phases and elements may have used any of our builds. Put on one zero, their energies agreed within 0.13 meV per atom in nine of ten, but about one magnetic run in fifty ended in another state."}, "notes": ["A learned potential took the relaxation's first steps, and DFT finished it. No distortion of lower symmetry was looked for, except any that an order of spins or orbitals brings, so the crystal may be unstable against one.", "The values with spin–orbit coupling rest on a further run, with no atom moved. All the others leave it out.", "The hull is built from a list of measured and predicted phases of these elements, in the same method. Most of those were relaxed by a learned potential and then loosely by DFT, which in a few left the potential's cell as it was.", "In our tests the cohesive energies of 22 transition metals missed by 0.4 eV per atom on average, and a compound carries its elements' errors in proportion.", "The states at the Fermi level are averaged over about 0.1 eV.", "A label such as Sc1 counts that element's sites, in the structure's order.", "The formation energy is relative to hcp Sc (ferromagnetic in r²SCAN, unlike the real metal; the moments lower that metal by about 40 meV per Sc atom), hcp Ru and fcc Ir."], "caution": "Some of these results are doubtful; see the notes after them.", "structure": {"cell": {"a": 4.522, "c": 11.068}, "sites": [["Sc", "2c", 0, 0, 0.2479], ["Sc", "2d", "1/3", "2/3", 0.0816], ["Sc", "2d", "1/3", "2/3", 0.5837], ["Ru", "1a", 0, 0, 0], ["Ru", "1b", 0, 0, 0.5], ["Ru", "2d", "1/3", "2/3", 0.8322], ["Ir", "2d", "1/3", "2/3", 0.3339]], "relaxed_in": "r²SCAN", "before_relaxation": {"source": "a guess, made by putting other elements into another crystal's structure, and relaxing or resizing it with learned potentials", "space_group": "P-3m1", "cell": {"a": 4.523, "c": 11.067}, "sites": [["Sc", "2c", 0, 0, 0.2491], ["Sc", "2d", "1/3", "2/3", 0.0825], ["Sc", "2d", "1/3", "2/3", 0.5834], ["Ru", "1a", 0, 0, 0], ["Ru", "1b", 0, 0, 0.5], ["Ru", "2d", "1/3", "2/3", 0.8325], ["Ir", "2d", "1/3", "2/3", 0.334]]}}, "values": {"formation_energy_eV_per_atom": -0.784, "energy_above_hull_meV_per_atom": 0, "cohesive_energy_eV_per_atom": 6.08, "band_gap_eV": 0.0, "states_at_fermi_level_per_eV_per_atom": 0.48, "unenhanced_sommerfeld_coefficient_mJ_per_K2_per_mol_of_atoms": 1.14, "density_g_per_cm3": 8.97, "volume_Å3_per_atom": 16.33, "magnetic_order": "none", "formation_energy_with_spin_orbit_eV_per_atom": -0.777, "band_gap_with_spin_orbit_eV": 0.0, "states_at_fermi_level_with_spin_orbit_per_eV_per_atom": 0.48, "dimensions_of_bonding": 3, "is_polar": false, "nearest_neighbours_Å": {"Sc–Ru": 2.74, "Sc–Ir": 2.76}, "neighbours": {"Sc1": "5 Ru (1 at 2.74, 3 at 2.76 and 1 at 2.79 Å), 3 Ir at 2.78 Å and 6 Sc (3 at 3.19 and 3 at 3.21 Å)", "Sc2": "7 Ru (4 at 2.76 and 3 at 2.78 Å), 1 Ir at 2.79 Å and 6 Sc (3 at 3.18 and 3 at 3.19 Å)", "Sc3": "4 Ru (1 at 2.75 and 3 at 2.77 Å), 4 Ir (1 at 2.76 and 3 at 2.77 Å) and 6 Sc (3 at 3.20 and 3 at 3.21 Å)", "Ru1": "8 Sc (2 at 2.74 and 6 at 2.76 Å) and 6 Ru at 3.20 Å", "Ru2": "8 Sc (6 at 2.77 and 2 at 2.79 Å) and 6 Ir at 3.19 Å", "Ru3": "8 Sc (1 at 2.75, 4 at 2.76 and 3 at 2.78 Å), 3 Ir at 3.19 Å and 3 Ru at 3.20 Å", "Ir": "8 Sc at 2.76 to 2.79 Å and 6 Ru at 3.19 Å"}, "lowest_mixture_of_other_formulas": [{"formula": "Sc4Ru3Ir", "space_group": "I4/mmm", "share_of_atoms": 0.667, "formation_energy_eV_per_atom": -0.727, "structure_is_from": "Alexandria"}, {"formula": "Sc2RuIr", "space_group": "Fm-3m", "share_of_atoms": 0.333, "formation_energy_eV_per_atom": -0.895, "structure_is_from": "the Materials Project"}], "energy_above_that_mixture_meV_per_atom": -1}, "notes_on_the_results": {"notes": ["Learned potentials relaxed some other structures of this formula and put them higher, and DFT didn't calculate them, so one may still be lower. The nearest is in space group P4/mmm, and is estimated to lie about 20 meV per atom higher.", "The relaxed crystal is itself among the listed phases, one built by analogy with a form of Sc₃Co₂Ir.", "No lower state came from starting with parallel or opposed spins."]}, "run_times": {"relaxation_and_ground_state": ["The learned potential PET-MAD, first guess at the structure, which DFT may not use (12 atoms): 6 s on 4 vCPUs (AMD EPYC).", "r²SCAN single point, 10 runs (12 atoms): from 9 s (256 k-points, light settings) to 22 s (243 k-points, spin-polarised, light settings) on 4 vCPUs (AMD EPYC), summing to 2.8 min.", "r²SCAN single point, 2 runs (24 atoms, 128 k-points, spin-polarised, light settings): 32 to 60 s each on 16 vCPUs.", "r²SCAN relaxation (12 atoms, 243 k-points, 4 steps): 10 s on 16 vCPUs (AMD EPYC).", "r²SCAN single point with band energies (12 atoms, 243 k-points, bands at 139 k-points): 9 s on 16 vCPUs (AMD EPYC).", "r²SCAN single point with density of states (12 atoms, 144 k-points, 1,152-point k-mesh for the density of states): 11 s on 16 vCPUs (Intel Xeon).", "r²SCAN+SOC single point with density of states (12 atoms, 144 k-points, 1,152-point k-mesh for the density of states): 24 s on 16 vCPUs (AMD EPYC).", "Together these used 51 vCPU-minutes."]}}